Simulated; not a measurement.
{"formula": "In4Sb3P", "space_group": "Pmm2", "property": "electric field gradients and quadrupole couplings", "method": {"name": "r²SCAN+rVV10", "program": "dft", "known_error": "In our tests on 74 crystals, 83 quadrupole couplings of various elements lay typically 10% from the measured ones, and within 25% four times in five, though small ones can be far off."}, "notes": ["The gradients are for atoms at rest. Vzz is the tensor's principal value of largest size. A coupling is the size of eQVzz/h, for the isotope's tabulated quadrupole moment Q (Stone, IAEA, INDC(NDS)-0833, 2021). A site's number counts its element's sites in the structure's order.", "Spin–orbit coupling is left out, which can move the gradients at and beside In and Sb. In our tests it moved some heavy elements' by next to nothing, and Bi's in Bi₂Se₃ by over half."], "caution": "Some of these results are doubtful; see the notes after them.", "values": {"sites": {"In1": {"Vzz_1e21_V_per_m2": -0.32, "asymmetry": 0.27, "isotope": "115In", "quadrupole_coupling_size_MHz": 6.03, "highest_NQR_line_MHz": 1.0}, "In2": {"Vzz_1e21_V_per_m2": 1.0, "asymmetry": 0.17, "isotope": "115In", "quadrupole_coupling_size_MHz": 18.7, "highest_NQR_line_MHz": 3.11}, "In3": {"Vzz_1e21_V_per_m2": 2.34, "asymmetry": 0.92, "isotope": "115In", "quadrupole_coupling_size_MHz": 43.7, "highest_NQR_line_MHz": 6.76}, "Sb1": {"Vzz_1e21_V_per_m2": 3.85, "asymmetry": 0.62, "Vzz_axis": "along b", "isotope": "121Sb", "quadrupole_coupling_size_MHz": 50.5, "highest_NQR_line_MHz": 14.2}, "Sb2": {"Vzz_1e21_V_per_m2": 2.69, "asymmetry": 0.35, "Vzz_axis": "along c", "isotope": "121Sb", "quadrupole_coupling_size_MHz": 35.3, "highest_NQR_line_MHz": 10.3}, "P": {"Vzz_1e21_V_per_m2": 1.56, "asymmetry": 0.68}}}, "structure": {"cell": {"a": 4.493, "b": 9.01, "c": 6.352}, "sites": [["In", "1a", 0, 0, 0], ["In", "1b", 0, 0.5, 0.047], ["In", "2h", 0.5, 0.2686, 0.4993], ["Sb", "1c", 0.5, 0, 0.264], ["Sb", "2g", 0, 0.261, 0.7627], ["P", "1d", 0.5, 0.5, 0.2613]], "relaxed_in": "r²SCAN+rVV10", "starting_structure": "a calculated one, made by putting other elements into a structure from the Materials Project or the Crystallography Open Database and relaxing it with the learned potential PET-OMat"}, "ground_state": {"method": "r²SCAN+rVV10", "program": "dft", "energy_above_hull_meV_per_atom": 25, "magnetic_order": "none"}, "notes_on_the_results": {"notes": ["By Löwdin's projections, Sb1's p orbital along the axis of Vzz holds 1.16 electrons, and the two across it 1.18 each on average; Sb2's p orbital along the axis of Vzz holds 1.17 electrons, and the two across it 1.18 each on average. These counts move charge from anions to cations, so they compare only between sites with like neighbours, and to about 0.03 electron. In our tests an imbalance of under 0.2 electron followed the gradient poorly.", "At In1, In2, In3 and P, a coarser mesh of k-points may change the gradient by up to a quarter, or by 0.04 × 10²¹ V/m² where it is small.", "Where the asymmetry is near 1, Vzz's sign and axis say little.", "The remaining notes are on the crystal's structure and ground state.", "The ground state's bands, in r²SCAN+rVV10, touch or overlap only slightly, and that functional can close a real gap."]}, "run_times": {"this_property": ["r²SCAN+rVV10 single point with electric field gradients, 2 runs (8 atoms): 17 s (700 k-points) and 29 s (1,540 k-points) on 16 vCPUs (AMD EPYC).", "r²SCAN+rVV10 single point (8 atoms, 360 k-points): 11 s on 16 vCPUs (AMD EPYC).", "Together these used 15 vCPU-minutes."]}}